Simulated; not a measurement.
{"formula": "Ba2Bi2O2S3", "space_group": "C2/m", "property": "Seebeck coefficient against doping and temperature", "of": {"carriers": "holes"}, "method": {"name": "Boltzmann equation at a constant relaxation time, on HSE06's bands with spin–orbit coupling, as our own script fitted them to its levels and r²SCAN's", "program": "The DFT code and BoltzTraP2 26.3.1", "known_error": "In our only tests with gaps over 1 eV in r²SCAN, on three oxides and TiCoSb, whose gaps reach 2.2 eV, it fell short of all 14 measured coefficients, typically by a third."}, "notes": ["BoltzTraP2 interpolated the bands from 460 k-points that symmetry leaves distinct, and misses further points near the edges by about 1 meV.", "Each mass is that of one parabolic band with as many holes and the same conductivity or Seebeck coefficient.", "The values without an axis are for grains of all orientations side by side. In so low a symmetry the axes are the conductivity's principal ones, which are found anew at each doping and temperature.", "While one sign of carrier conducts, the coefficient depends on how the relaxation time changes with energy, and not on its length. The second set of values has scattering in proportion to the density of states, which in doped crystals missed measurements by more, nearly always falling short, and sometimes had the wrong sign.", "Doping only moves the Fermi level in the static crystal's bands, which is crude at 10²¹ per cm³. Phonon drag and polarons are left out, and whether the crystal can be so doped or so heated isn't calculated.", "The remaining notes are on the crystal's structure and ground state.", "Without spin–orbit coupling, the gap in r²SCAN+rVV10 of a compound of Pb, Bi or Po can be far wider than the real one, as it is in PbTe and Bi₂Te₃.", "With spin–orbit coupling a gap in r²SCAN+rVV10 is usually too narrow, so it needn't be nearer the real one than the gap without."], "caution": "Some of these results are doubtful; see the notes after them.", "structure": {"cell": {"a": 13.59, "b": 4.06, "c": 9.697, "beta": 124.8}, "sites": [["Ba", "4i", 0.0911, 0, 0.3905], ["Bi", "4i", 0.3139, 0, 0.8697], ["O", "4i", 0.3147, 0, 0.6573], ["S", "2a", 0, 0, 0], ["S", "4i", 0.3581, 0, 0.2723]], "relaxed_in": "r²SCAN+rVV10", "starting_structure": "a calculated one, made by putting other elements into a structure from the Materials Project or the Crystallography Open Database and relaxing it with the learned potential PET-OMat"}, "values": {"net_doping_per_cm3": [1e+18, 1e+19, 1e+20, 1e+21], "seebeck_coefficient_microvolt_per_K": {"300 K": [478, 285, 136, 48], "600 K": [607, 410, 228, 86], "900 K": [673, 475, 283, 113]}, "seebeck_coefficient_with_scattering_by_density_of_states_microvolt_per_K": {"300 K": [405, 212, 60, 10], "600 K": [508, 312, 135, 31], "900 K": [576, 379, 192, 53]}, "seebeck_coefficient_by_axis_microvolt_per_K": {"best conducting": {"300 K": [471, 279, 131, 47], "600 K": [599, 403, 222, 85], "900 K": [667, 470, 278, 110]}, "second": {"300 K": [493, 300, 147, 48], "600 K": [620, 423, 238, 88], "900 K": [682, 484, 291, 117]}, "third": {"300 K": [470, 278, 133, 48], "600 K": [601, 405, 225, 86], "900 K": [670, 472, 280, 113]}}, "conductivity_over_relaxation_time_1e18_per_ohm_m_s": {"300 K": [0.042, 0.42, 4.1, 35], "600 K": [0.04, 0.4, 3.9, 32], "900 K": [0.036, 0.35, 3.5, 29]}, "conductivity_over_relaxation_time_by_axis_1e18_per_ohm_m_s": {"best conducting": {"300 K": [0.069, 0.68, 6.3, 50], "600 K": [0.061, 0.61, 5.8, 46], "900 K": [0.053, 0.53, 5.1, 41]}, "second": {"300 K": [0.039, 0.4, 4.3, 41], "600 K": [0.042, 0.42, 4.3, 38], "900 K": [0.04, 0.4, 3.9, 34]}, "third": {"300 K": [0.018, 0.18, 1.6, 13], "600 K": [0.016, 0.16, 1.5, 12], "900 K": [0.014, 0.14, 1.4, 11]}}, "undoped_seebeck_coefficient_microvolt_per_K": {"900 K": -27}, "undoped_seebeck_coefficient_with_scattering_by_density_of_states_microvolt_per_K": {"900 K": 170}, "undoped_seebeck_coefficient_by_axis_microvolt_per_K": {"best conducting": {"900 K": -563}, "second": {"900 K": 1132}, "third": {"900 K": 1042}}, "undoped_conductivity_over_relaxation_time_1e18_per_ohm_m_s": {"900 K": 0.00015}, "undoped_conductivity_over_relaxation_time_by_axis_1e18_per_ohm_m_s": {"best conducting": {"900 K": 0.0003}, "second": {"900 K": 0.00011}, "third": {"900 K": 3e-05}}, "undoped_carriers_of_each_sign_per_cm3": {"900 K": 2000000000000000.0}, "fermi_level_below_the_valence_band_top_eV": {"300 K": [-0.07, -0.01, 0.08, 0.27], "600 K": [-0.22, -0.1, 0.04, 0.25], "900 K": [-0.39, -0.21, -0.02, 0.23]}, "conductivity_mass_in_electron_masses": {"300 K": [0.67, 0.67, 0.69, 0.81], "600 K": [0.71, 0.71, 0.73, 0.88], "900 K": [0.79, 0.79, 0.81, 0.98]}, "seebeck_mass_in_electron_masses": {"300 K": [0.88, 0.91, 1.2, 1.6], "600 K": [1.2, 1.2, 1.3, 1.5], "900 K": [1.3, 1.3, 1.4, 1.4]}, "highest_power_factor_over_relaxation_time_1e10_W_per_m_K2_s": {"300 K": 9.6, "600 K": 28, "900 K": 42}, "doping_at_that_power_factor_per_cm3": {"300 K": 3e+20, "600 K": 5e+20, "900 K": 5e+20}, "seebeck_coefficient_at_that_power_factor_microvolt_per_K": {"300 K": 86, "600 K": 129, "900 K": 158}, "with_a_coefficient_of_at_least_100_microvolt_per_K": {"highest_power_factor_over_relaxation_time_1e10_W_per_m_K2_s": {"300 K": 9.4}, "doping_at_that_power_factor_per_cm3": {"300 K": 2e+20}, "seebeck_coefficient_at_that_power_factor_microvolt_per_K": {"300 K": 100}}, "gap_of_these_bands_eV": 1.81}, "ground_state": {"method": "r²SCAN+rVV10", "program": "dft", "energy_above_hull_meV_per_atom": 0, "magnetic_order": "none"}, "notes_on_the_results": {"notes": ["The bands are r²SCAN's, corrected by a fit to HSE06's own levels at 51 k-points. Near the edges the fit misses a point that is left out of it by about 2 meV, on average.", "The bands have a gap of 1.81 eV, against a gap of 1.50 eV in r²SCAN with spin–orbit coupling.", "Within 0.3 eV of their top, the valence bands have maxima at the zone-boundary point k = (1, 0, 0) (one valley) and at a point near k = (0.01, 0.26, 0.49) (2 valleys, 0.09 eV lower). Here k is in the reciprocal axes of the conventional cell. Valleys with a barrier of under 15 meV between them count as one.", "The undoped values hang on the gap, and the coefficient above all on the assumption that electrons and holes have the same relaxation time. At 900 K the two sets disagree even in its sign, so the bands alone don't settle it. At 900 K they hold only for a perfect crystal, since a real one's defects can outnumber so few carriers. At 900 K the coefficient can be tens of μV/K off, since the sums count no state over 18 kT from the Fermi level. At 300 and 600 K the gap is too wide for the sums to give them.", "The highest power factor is sought among the dopings of 10¹⁷ to 10²¹ per cm³ that give the coefficient the carriers' own sign, and leave the Fermi level within 0.5 eV of the gap. At 300 K its coefficient is under 100 μV/K in size, so the carriers' own conduction of heat would leave a poor thermoelectric."]}, "run_times": {"this_property": ["r²SCAN single point, 2 runs (9 atoms): 8 s (48 k-points) and 17 s (200 k-points) on 4 vCPUs (AMD EPYC).", "r²SCAN single point with band energies, 2 runs (9 atoms, 48 k-points): 9 s (bands at 20 k-points) and 18 s (bands at 89 k-points) on 4 vCPUs (AMD EPYC).", "r²SCAN+SOC single point with band energies, 7 runs (9 atoms, 48 k-points): from 6 s (bands at 12 k-points) to 35 s (bands at 89 k-points) on 16 vCPUs (AMD EPYC), summing to 2.5 min.", "Gaussian-process model of a hybrid's correction to the bands, 3 runs: 1 to 2 s each on 4 vCPUs (Intel Xeon), summing to 4 s.", "HSE06+SOC single point with band energies, 2 runs (9 atoms, 24 k-points, light settings): 43 s (bands at 17 k-points) and 1.7 min (bands at 22 k-points) on 16 vCPUs (AMD EPYC).", "BoltzTraP2, band interpolation and Boltzmann transport (9 atoms, 4 bands, 460 irreducible k-points): 5 s on 4 vCPUs (Intel Xeon).", "BoltzTraP2, band interpolation and search for valleys (9 atoms, 4 bands, 460 irreducible k-points): 4 s on 4 vCPUs (AMD EPYC).", "Together these used 84 vCPU-minutes."]}}